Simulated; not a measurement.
{"formula": "AlAs", "space_group": "F-43m", "property": "large polarons", "method": {"name": "r²SCAN, by Fröhlich's model and Feynman's solution of it, from the band masses, the Born charges and the vibrations at Γ", "program": "dft", "known_error": "In our tests on six simple semiconductors and halides, the electrons' coupling lay within 20% of the value that follows from measurements in five (listed by Devreese, arXiv:cond-mat/0004497) and was half of it in CuCl (whose measured phonon we took from memory), and holes, edges of d or f bands and compounds of Pb, Bi or Po weren't tested."}, "notes": ["Spin–orbit coupling is left out. Where the edge is made of the p, d or f levels of As, it can change a mass severalfold, and the other values change with the mass.", "Masses are in electron masses, at the polar phonons' energy from each band edge, and α is the Fröhlich coupling. The model leaves out short-range forces, which can trap a carrier whatever its α.", "The remaining notes are on the crystal's structure and ground state.", "The gap in r²SCAN is typically 20 to 30% too narrow, by our tests."], "values": {"electron_frohlich_coupling": 0.232, "electron_polaron_binding_meV": 11, "electron_polaron_mass_m_e": 0.33, "hole_frohlich_coupling": 0.307, "hole_polaron_binding_meV": 15, "hole_polaron_mass_m_e": 0.59, "mean_longitudinal_polar_phonon_meV": 49}, "structure": {"cell": {"a": 5.678}, "sites": [["Al", "4a", 0, 0, 0], ["As", "4c", 0.25, 0.25, 0.25]], "relaxed_in": "r²SCAN", "starting_structure": "a measured one from the Crystallography Open Database"}, "ground_state": {"method": "r²SCAN", "program": "dft", "energy_above_hull_meV_per_atom": 0, "magnetic_order": "none"}, "notes_on_the_results": {"notes": ["ε∞ is 8.21 and ε₀ is 10.2, and 1/ε∞ − 1/ε₀, as a mean over directions, is 0.0238. The longitudinal polar modes that screen most lie at about 49 meV.", "Electrons, at X: the conductivity mass is 0.32, and α uses ⟨√m⟩² = 0.34. Summed over the polar modes, α is 0.23, and with a mean phonon of 49 meV the length √(ħ/2mω) is 15.0 Å. The polaron is bound by 11.5 meV, and its mass is 0.33. By direction and band, the masses run from about 0.24 to 0.79 or more, so one mass stands for them only roughly.", "Holes, at Γ: the conductivity mass is 0.56, and α uses ⟨√m⟩² = 0.60, over 3 bands. Summed over the polar modes, α is 0.31, and with a mean phonon of 49 meV the length √(ħ/2mω) is 11.3 Å. The polaron is bound by 15.2 meV, and its mass is 0.59. With the band's anisotropy, the coupling is taken to add to the polaron's mass as α = 0.35 would in a round band. By direction and band, the masses run from about 0.11 to 3.3 or more, so one mass stands for them only roughly."]}, "run_times": {"this_property": ["r²SCAN DFPT Γ-point phonons, permittivity and Born charges with their ground state (2 atoms, 7×7×7 k-mesh, 8×8×8 k-mesh for the field's response in a reduced basis): 24 s on 4 vCPUs (Intel Xeon).", "r²SCAN single point with band energies, 2 runs (2 atoms, 6×6×6 k-mesh): 1 s (bands at 56 k-points) and 3 s (bands at 49 k-points) on 4 vCPUs (AMD EPYC).", "Together these used 1.9 vCPU-minutes."]}}